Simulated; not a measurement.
{"formula": "Pd6Cu5S", "space_group": "Immm", "property": "Bader charges", "method": {"name": "r²SCAN, with Bader's analysis of the density", "program": "our DFT code", "known_error": "In our tests on over 100 crystals, our DFT code's and VASP's mean charges of an element differed by 0.01 e in the median, and by about 0.3 e at most, in perchlorates, where our DFT code's match a calculation with all the electrons."}, "notes": ["Sites are numbered by element in the order of the structure's list, and are given only where an element's atoms differ by 0.05 e or more.", "A Bader charge is not an oxidation state: in a salt it's usually smaller, and in an alloy it also counts how the atoms share the space.", "Our own script averages the atoms' charges, and gives any maximum of the density on a bond between two like atoms of a non-metal or metalloid to those atoms.", "Electrons between the atoms, as in an electride, count as an atom's unless the density has a maximum there."], "values": {"mean_charges_e": {"Pd": -0.14, "Cu": 0.24, "S": -0.36}, "charges_of_unlike_sites_e": {"Pd1": -0.08, "Pd2": -0.17}, "mean_basin_volumes_Å3": {"Pd": 15.3, "Cu": 11.2, "S": 13.5}}, "structure": {"cell": {"a": 4.101, "b": 6.447, "c": 12.194}, "sites": [["Pd", "4g", 0, 0.2701, 0], ["Pd", "8l", 0, 0.2326, 0.3399], ["Cu", "2b", 0, 0.5, 0.5], ["Cu", "4i", 0, 0, 0.1607], ["Cu", "4j", 0.5, 0, 0.3078], ["S", "2c", 0.5, 0.5, 0]], "relaxed_in": "r²SCAN", "starting_structure": "a calculated one from the Alexandria database"}, "ground_state": {"method": "r²SCAN", "program": "our DFT code", "energy_above_hull_meV_per_atom": 59, "magnetic_order": "none"}, "run_times": {"this_property": ["Our DFT code, r²SCAN single point with Bader charges (12 atoms, 540 k-points): 50 s on 4 vCPUs (AMD EPYC)."]}}